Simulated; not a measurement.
{"material": "GaN with Gd on 16.7% of the cation sites, as a (0001) film at +2% biaxial strain", "series": ["GaN with 8 X on cation sites, in a cell of 48 formula units, as a film at +2% strain: the element X changes", "GaN with n Gd on cation sites, in a cell of 48 formula units, as a film at +2% strain: the number n changes", "GaN with 8 Gd on cation sites, in a cell of 48 formula units, as a film: the strain changes"], "method": "Plane-wave PAW DFT in our DFT code, with static nuclei, in a neutral periodic cell of 48 formula units, Ga40Gd8N48. Structures were searched with the learned potential PET-MAD, which also proposed the steps, and relaxed on r²SCAN+rVV10's forces at the k-point (¼, ¼, ¼). Values in r²SCAN, PBEsol and LDA are each relaxed again in that functional, on its own lattice, and HSE06's are single points on the r²SCAN+rVV10 structures. Energies, gaps and charges are taken on four k-points that include Γ, after a search for lower electronic states, which also tries spin in the main method, and in the others if the gap is narrow. A gap is between the last filled and the first empty level there, a defect's included. The smooth cutoff is centred at 570 eV, or 510 eV in HSE06. The film is a bulk cell with no surfaces, whose plane is held at this strain from the same composition's stress-free wurtzite phase (positive is tensile). Its height is free. The cations are in one fixed quasi-random arrangement. The 4f shell of Gd is held in the core. Coordinations are Hoppe's effective ones, with their weighted bond lengths. The layered structure is the wurtzite's own cell, relaxed with each column's mean buckling held at zero, so it needn't be a minimum. Two cells' levels are lined up by the mean electrostatic potential at their N atoms. There is no vibrational, surface or interface energy.", "known_errors": ["The checks against measurements give mean differences, for r²SCAN+rVV10 unless another method is named. Our marks were set beforehand. A value's is in brackets, and changes between compositions or stresses have to be within 50% of their size, with 80% going the right way.", "The lattice constant a, against AlScN and GaScN films: 0.8% off on 13 values (mark 1%); the changes are 31% off; 9 of 9 go the right way. This met our marks.", "The ratio c/a, against AlScN, AlBN, GaScN and ZnMgO films: 0.9% off on 20 values (mark 1.5%); the changes are 33% off; 12 of 12 go the right way. This met our marks.", "The HSE06 gap, against AlScN, AlBN, AlYN and ZnMgO films: 12% off on 13 values (mark 10%); the changes are 39% off; 7 of 8 go the right way. This missed our marks.", "The dopant's share past which rock salt is lower than wurtzite, against where it first appears in films: 33% off on 4 values (mark 25%). This missed our marks. It's 49% against 35 to 40% in AlScN, 37% against 58% in ZnMgO, and 19% against 30% in AlCrN.", "Other dopants weren't checked, nor the effects of vacancies or strain.", "VASP's r²SCAN+rVV10 differs by 1% on 7 energies (of 339 meV per formula unit on average).", "In undoped crystals, on 33 energies (of 350 meV per formula unit on average), the differences from the RPA are 3% for r²SCAN+rVV10, 5% for r²SCAN, 9% for PBEsol, 6% for LDA and 4% for HSE06.", "A doped cell's stress-free phases are searched twice, the second time harder. So a lower form may remain.", "Another quasi-random arrangement of the dopants changed 36 energies between phases by 5% on average, and 27 meV per formula unit at most."], "energy_over_the_wurtzite_phase_meV_per_formula_unit": {"layered hexagonal (held flat)": {"r²SCAN+rVV10": 376.3, "r²SCAN": 375.9, "PBEsol": 350.7, "LDA": 367.0, "HSE06": 383.0, "methods_agree_on_the_sign": "yes"}}, "lowest_of_these": {"r²SCAN+rVV10": "wurtzite", "r²SCAN": "wurtzite", "PBEsol": "wurtzite", "LDA": "wurtzite", "HSE06": "wurtzite"}, "changes": {"from": "GaN with Gd on 16.7% of the cation sites, as a (0001) film at 0% biaxial strain", "the layered hexagonal (held flat) phase's energy over the wurtzite phase's, in meV per formula unit": {"r²SCAN+rVV10": -83.0, "r²SCAN": -74.3, "PBEsol": -81.6, "LDA": -88.4, "HSE06": -75.5, "methods_agree_on_the_sign": "yes"}, "the wurtzite phase's gap, in eV": {"r²SCAN+rVV10": -0.23, "r²SCAN": -0.23, "PBEsol": -0.2, "LDA": -0.18, "HSE06": -0.28, "methods_agree_on_the_sign": "yes"}, "the wurtzite phase's last filled and first empty levels, in eV": {"HSE06": [0.14, -0.14]}}, "phases": {"wurtzite": {"search": "PET-MAD relaxed 17 starts, of which 17 kept this phase, and r²SCAN+rVV10 refined 1.", "r²SCAN+rVV10": {"a_A": 3.356, "c_A": 5.186, "c_over_a": 1.545, "mean_u": 0.3885, "least_and_most_buckling_of_a_column_A": [0.21, 0.68], "volume_per_cation_site_A3": 25.29, "by_element": {"Ga": {"coordination": 4.0, "bond_A": 1.977, "bader_charge_e": 1.63}, "Gd": {"coordination": 4.1, "bond_A": 2.266, "bader_charge_e": 1.92}, "N": {"coordination": 3.7, "bond_A": 1.996, "bader_charge_e": -1.68}}, "mean_stress_in_the_plane_GPa": 6.2}, "r²SCAN": {"a_A": 3.364, "c_A": 5.2}, "PBEsol": {"a_A": 3.359, "c_A": 5.187}, "LDA": {"a_A": 3.328, "c_A": 5.139}, "gap_eV": {"r²SCAN+rVV10": 1.99, "r²SCAN": 1.99, "PBEsol": 1.57, "LDA": 1.77, "HSE06": 2.81}}, "layered hexagonal (held flat)": {"r²SCAN+rVV10": {"a_A": 3.356, "c_A": 4.972, "c_over_a": 1.482, "mean_u": 0.5, "least_and_most_buckling_of_a_column_A": [0.0, 0.0], "volume_per_cation_site_A3": 24.25, "by_element": {"Ga": {"coordination": 3.3, "bond_A": 1.908, "bader_charge_e": 1.66}, "Gd": {"coordination": 4.4, "bond_A": 2.244, "bader_charge_e": 1.9}, "N": {"coordination": 3.0, "bond_A": 1.924, "bader_charge_e": -1.7}}, "mean_stress_in_the_plane_GPa": -7.0}, "r²SCAN": {"a_A": 3.364, "c_A": 5.022}, "PBEsol": {"a_A": 3.359, "c_A": 4.958}, "LDA": {"a_A": 3.328, "c_A": 4.9}, "gap_eV": {"r²SCAN+rVV10": 1.73, "r²SCAN": 1.71, "PBEsol": 1.3, "LDA": 1.52, "HSE06": 2.5}, "last_filled_and_first_empty_levels'_shifts_from_the_wurtzite_phase_eV": {"HSE06": [0.44, 0.13]}}}, "r²SCAN+rVV10_structure_of_the_wurtzite_phase": {"cell_A": [[10.068, 0.0, 0.0], [0.0, 11.625, 0.0], [0.0, 0.0, 10.371]], "fractional_positions": {"Ga": "0.0027 0.0008 0.0005; 0.1623 0.2467 0.9985; 0.9973 0.1618 0.2498; 0.1604 0.4074 0.2473; 0.9922 0.0001 0.5014; 0.1548 0.2502 0.5006; 0.9968 0.1666 0.7500; 0.1618 0.4095 0.7534; 0.0100 0.5050 0.9973; 0.1569 0.7564 0.0019; 0.0043 0.6755 0.2518; 0.1547 0.9244 0.2486; 0.9932 0.4988 0.5074; 0.1532 0.7577 0.5029; 0.9957 0.6684 0.7497; 0.1568 0.9223 0.7542; 0.3269 0.9994 0.0043; 0.4986 0.2517 0.0057; 0.3284 0.1749 0.2462; 0.5070 0.3999 0.2533; 0.5066 0.2425 0.4961; 0.3287 0.1578 0.7535; 0.3299 0.4890 0.0147; 0.4961 0.7534 0.9983; 0.5063 0.9268 0.2534; 0.5116 0.7545 0.5091; 0.4979 0.9193 0.7498; 0.8340 0.2508 0.9956; 0.6708 0.1592 0.2549; 0.6761 0.9969 0.5046; 0.8337 0.2500 0.5058; 0.6692 0.1647 0.7449; 0.8412 0.4203 0.7563; 0.6624 0.4985 0.9998; 0.8465 0.7509 0.9990; 0.8400 0.9205 0.2546; 0.6785 0.5007 0.5112; 0.8351 0.7492 0.5062; 0.6781 0.6735 0.7555; 0.8430 0.9142 0.7483", "Gd": "0.3314 0.0042 0.4860; 0.5067 0.4024 0.7443; 0.3255 0.6734 0.2348; 0.3273 0.4905 0.4767; 0.3271 0.6715 0.7479; 0.6686 0.0017 0.9875; 0.8443 0.4126 0.2427; 0.6695 0.6737 0.2437", "N": "0.9974 0.0048 0.1894; 0.1576 0.2460 0.1870; 0.9944 0.1630 0.4415; 0.1306 0.4039 0.4329; 0.9973 0.0056 0.6905; 0.1626 0.2448 0.6925; 0.9977 0.1653 0.9390; 0.1665 0.4114 0.9442; 0.0282 0.5183 0.1825; 0.1459 0.7706 0.1861; 0.9969 0.6633 0.4429; 0.1407 0.9130 0.4348; 0.0035 0.5008 0.6977; 0.1402 0.7654 0.6898; 0.0038 0.6656 0.9375; 0.1645 0.9199 0.9444; 0.3299 0.0062 0.2023; 0.5040 0.2384 0.1938; 0.3285 0.1961 0.4322; 0.5296 0.4044 0.4485; 0.3257 0.9948 0.7032; 0.4966 0.2156 0.6804; 0.3318 0.1662 0.9453; 0.4936 0.4162 0.9593; 0.3350 0.4721 0.2108; 0.4988 0.7778 0.1809; 0.3322 0.6888 0.4649; 0.5240 0.9112 0.4415; 0.3169 0.4865 0.6914; 0.5226 0.7602 0.6961; 0.3271 0.6600 0.9765; 0.4767 0.9099 0.9359; 0.6726 0.9993 0.2045; 0.8324 0.2274 0.1830; 0.6731 0.1613 0.4451; 0.8337 0.4151 0.4600; 0.6735 0.9981 0.7018; 0.8332 0.2527 0.6952; 0.6640 0.1917 0.9308; 0.8391 0.4201 0.9511; 0.6506 0.4892 0.1847; 0.8550 0.7636 0.1858; 0.6707 0.6639 0.4605; 0.8347 0.9132 0.4457; 0.6887 0.5121 0.7006; 0.8377 0.7524 0.6942; 0.6693 0.6695 0.9506; 0.8569 0.9073 0.9344"}}, "run_times": ["one phase's search with PET-MAD, and its r²SCAN+rVV10 relaxations in our DFT code (96 atoms): 172 s on 4 vCPUs (AMD EPYC).", "one phase's search with PET-MAD, and its r²SCAN+rVV10 relaxations in our DFT code (96 atoms): 136 s on 8 vCPUs (AMD EPYC).", "one phase's r²SCAN+rVV10 relaxations in our DFT code as a clamped film, with starts and steps from PET-MAD (96 atoms): 135 s on 8 vCPUs (AMD EPYC).", "one route's r²SCAN+rVV10 relaxations and elastic bands in our DFT code, with starts and steps from PET-MAD (96 atoms): 710 s on 8 vCPUs (AMD EPYC).", "r²SCAN+rVV10 single points in our DFT code, with a search for lower electronic states and Bader charges (96 atoms): 675 s on 8 vCPUs (AMD EPYC 9755).", "the phases, bands and saddle relaxed again in r²SCAN, in our DFT code, with steps from PET-MAD (96 atoms): 798 s on 8 vCPUs (Intel Xeon).", "r²SCAN single points in our DFT code, with a search for lower electronic states (96 atoms): 256 s on 8 vCPUs (AMD EPYC).", "the phases, bands and saddle relaxed again in PBEsol, in our DFT code, with steps from PET-MAD (96 atoms): 468 s on 8 vCPUs (Intel Xeon).", "PBEsol single points in our DFT code, with a search for lower electronic states (96 atoms): 207 s on 8 vCPUs (Intel Xeon).", "the phases, bands and saddle relaxed again in LDA, in our DFT code, with steps from PET-MAD (96 atoms): 2,614 s on 8 vCPUs (Intel Xeon).", "LDA single points in our DFT code, with a search for lower electronic states (96 atoms): 210 s on 8 vCPUs (Intel Xeon).", "HSE06 single points in our DFT code, with a search for lower electronic states (96 atoms): 32 s on one H100."]}